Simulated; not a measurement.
{"formula": "GaAs", "space_group": "F-43m", "property": "a dopant's or impurity's charge states, levels and formation energy", "of": {"defect": "Ba on Ga's site"}, "series": ["Guests on Ga's site in GaAs (F-43m)", "Ba on Ga's site in different crystals"], "results": {"r²SCAN": {"method": {"name": "r²SCAN supercell at one k-point, searched from several starting structures in PBEsol, corrected for its size, and set against HSE06's band edges, with the energies of the states that are stable or nearly so from a larger supercell of 128 atoms at four k-points", "program": "VASP 6.6.1 for the supercells and the alignment of the band edges, and our DFT code for the host's permittivities, gap in HSE06 and competing phases, with our own scripts for the search, the relaxations and the size correction", "known_error": "As it's run here, 23 levels of single acceptors were 0.20 eV from measured ones on average, or 48% of their mean depth, and mostly too deep. It gave no value for 1 more, which may be the harder ones. The tests of the method as it's run here weren't blind: the calculation, and our rules for which values count, were refined after results on those cases had been seen, though nothing was fitted to them. With earlier builds and no larger supercell, a blind test missed our pass mark on 15 acceptors, whose depths were 0.20 eV from measured ones on average (75% of the mean depth), and mostly too large. Formation energies were checked only for 8 interstitial 3d metals in Si, and were 0.43 eV (16%) from measured ones on average, and mostly too low.", "formation_energies": "They are VASP's, all shifted by under 0.01 eV, which is our DFT code's difference from it on single points at a charge of −1, each with its own elements. That is because VASP's PAW files here are lighter."}, "values": {"host_band_gap_in_HSE06_eV": 1.36, "stable_charges": [1, 0, -1], "transition_levels": [{"charges": "+1/0", "above_valence_band_eV": 0.24, "below_conduction_band_eV": 1.12}, {"charges": "0/-1", "above_valence_band_eV": 0.64, "below_conduction_band_eV": 0.71}], "formation_energy_with_fermi_level_at_valence_band_top_eV": {"+1": 3.25, "0": 3.49, "-1": 4.13}, "formation_energy_with_fermi_level_in_mid_gap_eV": 3.45, "growth_for_these_energies": {"favours_the_defect": "most", "chemical_potentials_from_elements_at_0_K_eV": {"Ba": -2.46, "Ga": -0.66}, "in_equilibrium_with": ["solid Ba₇Ga₄As₉ from the Materials Project", "solid Ba₃As₄ (structure by analogy)"]}, "unpaired_electrons": {"+1": 0, "0": 1, "-1": 0}, "capture_of_a_carrier": {"check_of_the_relaxation_energy": {"method": "r²SCAN in VASP, on its own structures, corrected for each cell's size", "in_the_first_supercell_at_one_k_point_eV": 0.35, "in_128_atoms_with_four_k_points_eV": 0.28, "note": "If the defect's level is nearly degenerate, those four can hide a real Jahn–Teller distortion, and that cell's value may itself be too low."}, "charge_before": 0, "captures": "electron", "zero_phonon_line_eV": 0.71, "relaxation_energy_eV": 0.35, "mean_phonon_energy_meV": 19, "huang_rhys_factor": null, "classical_barrier_to_nonradiative_capture_eV": 0.1, "emission_peak_if_radiative_eV": 0.37, "emission_width_at_300_K_eV": 0.32}}, "bader_charges": {"method": "Bader's partition of r²SCAN's density in our DFT code, on VASP's structures and spins, in units of e. They are usually much smaller than formal charges.", "by_the_cell's_charge": {"+1": {"guest": 1.27, "atom_that_it_replaces": 0.77, "nearest_neighbours": [{"element": "Ga", "count": 4, "mean_charge": 0.71, "in_the_perfect_crystal": 0.77}, {"element": "As", "count": 6, "mean_charge": -0.79, "in_the_perfect_crystal": -0.77}]}, "0": {"guest": 1.25, "atom_that_it_replaces": 0.77, "nearest_neighbours": [{"element": "Ga", "count": 4, "mean_charge": 0.71, "in_the_perfect_crystal": 0.77}, {"element": "As", "count": 4, "mean_charge": -0.83, "in_the_perfect_crystal": -0.77}]}, "−1": {"guest": 1.24, "atom_that_it_replaces": 0.77, "nearest_neighbours": [{"element": "Ga", "count": 2, "mean_charge": 0.64, "in_the_perfect_crystal": 0.77}, {"element": "As", "count": 4, "mean_charge": -0.87, "in_the_perfect_crystal": -0.77}]}}}, "second_code": {"method": "Our DFT code repeated the stable states in r²SCAN as single points on VASP's structures and spins, with its own PAW files and its own energies of the elements. It then searched each for a lower electronic state, with the spin free and the atoms held. The structures, the band edges, any change in a larger supercell and any hydrogen-like estimate are taken from the first calculation, so those aren't checked.", "levels_above_valence_band": {"(+1/0)": {"VASP_eV": 0.24, "dft_eV": 0.24, "difference_as_percent_of_the_gap": 0.3}, "(0/−1)": {"VASP_eV": 0.64, "dft_eV": 0.64, "difference_as_percent_of_the_gap": -0.2}}, "formation_energy_from_the_elements_in_mid_gap": {"VASP_eV": 1.65, "dft_eV": 1.65, "difference_as_percent": -0.1}, "search_by_charge": {"+1": "It found no state more than 0.05 eV lower.", "0": "It found no state more than 0.05 eV lower.", "−1": "It found no state more than 0.05 eV lower."}}, "g0w0": {"method": "Our DFT code ran G₀W₀ from r²SCAN, without spin–orbit coupling, on the host's own cell, with a k-mesh of 4×4×4, and on the defect's closed shells, with the supercell's 54 sites and one k-point. A closed shell's quasiparticle gives the level with the atoms held, and our own code corrects that for the cell's size, taking its charge as a point. VASP's energy of the relaxation that follows is added where an electron leaves, and subtracted where one arrives. A level that takes several electrons at once is the mean of its steps. These levels weren't converged in the cell's size or checked against measurements, and a d or f level can depend strongly on the functional from which G₀W₀ starts.", "host's_gap_eV": 1.41, "levels": {"(+1/0)": {"r²SCAN's_level_as_percent_of_HSE06's_gap": 17, "G₀W₀'s_level_above_its_valence_band_eV": 0.39, "as_percent_of_its_gap": 27, "steps": [{"from_charge": 1, "to_charge": 0, "G₀W₀'s_level_with_the_atoms_held_eV": 1.45, "r²SCAN's_relaxation_energy_eV": 0.43, "change_in_a_larger_supercell_eV": -0.63}]}, "(0/−1)": {"r²SCAN's_level_as_percent_of_HSE06's_gap": 47, "G₀W₀'s_level_above_its_valence_band_eV": 0.67, "as_percent_of_its_gap": 48, "steps": [{"from_charge": -1, "to_charge": 0, "G₀W₀'s_level_with_the_atoms_held_eV": 0.66, "r²SCAN's_relaxation_energy_eV": 0.39, "change_in_a_larger_supercell_eV": -0.37}]}}}}, "HSE06": {"method": {"name": "HSE06 supercell at one k-point, with the atoms relaxed from where r²SCAN left them after a search in PBEsol, and corrected for its size, with r²SCAN's changes of energy in a larger supercell of 128 atoms at four k-points", "program": "Our DFT code, after the semilocal runs in VASP 6.6.1, with our own scripts for the search, the relaxations and the size correction", "known_error": "As it's run here, 22 levels of single acceptors were 0.12 eV from measured ones on average, or 29% of their mean depth. It gave no value for 2 more, which may be the harder ones. The tests of the method as it's run here weren't blind: the calculation, and our rules for which values count, were refined after results on those cases had been seen, though nothing was fitted to them."}, "values": {"host_band_gap_eV": 1.36, "stable_charges": [1, 0, -1], "transition_levels": [{"charges": "+1/0", "above_valence_band_eV": 0.3, "below_conduction_band_eV": 1.06}, {"charges": "0/-1", "above_valence_band_eV": 0.61, "below_conduction_band_eV": 0.75}], "capture_of_a_carrier": {"check_of_the_relaxation_energy": {"method": "r²SCAN in VASP, on its own structures, corrected for each cell's size", "in_the_first_supercell_at_one_k_point_eV": 0.35, "in_128_atoms_with_four_k_points_eV": 0.28, "note": "If the defect's level is nearly degenerate, those four can hide a real Jahn–Teller distortion, and that cell's value may itself be too low."}, "charge_before": 0, "captures": "electron", "zero_phonon_line_eV": 0.75, "relaxation_energy_eV": 0.38, "mean_phonon_energy_meV": 19, "huang_rhys_factor": null, "classical_barrier_to_nonradiative_capture_eV": 0.09, "emission_peak_if_radiative_eV": 0.36, "emission_width_at_300_K_eV": 0.34}}}, "DD-RSH-CAM": {"method": {"name": "DD-RSH-CAM supercell at one k-point, with the atoms relaxed from where r²SCAN left them after a search in PBEsol, and corrected for its size, with r²SCAN's changes of energy in a larger supercell of 128 atoms at four k-points", "program": "Our DFT code, after the semilocal runs in VASP 6.6.1, with our own scripts for the search, the relaxations and the size correction", "known_error": "As it's run here, 20 levels of single acceptors were 0.53 eV from measured ones on average, or 122% of their mean depth, and mostly too deep. We count that as a miss. It gave no value for 4 more, which may be the harder ones. The tests of the method as it's run here weren't blind: the calculation, and our rules for which values count, were refined after results on those cases had been seen, though nothing was fitted to them."}, "values": {"host_band_gap_eV": 1.57, "stable_charges": [1, 0, -1], "transition_levels": [{"charges": "+1/0", "above_valence_band_eV": 0.37, "below_conduction_band_eV": 1.21}, {"charges": "0/-1", "above_valence_band_eV": 0.69, "below_conduction_band_eV": 0.89}], "capture_of_a_carrier": {"check_of_the_relaxation_energy": {"method": "r²SCAN in VASP, on its own structures, corrected for each cell's size", "in_the_first_supercell_at_one_k_point_eV": 0.35, "in_128_atoms_with_four_k_points_eV": 0.28, "note": "If the defect's level is nearly degenerate, those four can hide a real Jahn–Teller distortion, and that cell's value may itself be too low."}, "charge_before": 0, "captures": "electron", "zero_phonon_line_eV": 0.89, "relaxation_energy_eV": 0.36, "mean_phonon_energy_meV": 19, "huang_rhys_factor": null, "classical_barrier_to_nonradiative_capture_eV": 0.19, "emission_peak_if_radiative_eV": 0.52, "emission_width_at_300_K_eV": 0.33}}}}, "formation_energy_from_the_elements_in_mid_gap": {"about": "The guest comes from its element at 0 K, and any atom that it replaces returns to its own, so no compound limits their chemical potentials. The Fermi level is in the middle of HSE06's gap, and each method has its own lowest charge there. The elements have r²SCAN's structures and magnetic orders in each method, but for weak moments and moves worth under 0.05 eV, and any change that r²SCAN found in a larger supercell is added in each. Unless it's noted otherwise, the r²SCAN and rev-vdW-DF2 values are VASP's, shifted by our DFT code's difference from it on single points in r²SCAN. The HSE06 value comes from the same code and supercells as its levels, with no dispersion forces. The rev-vdW-DF2 value comes from single points in VASP on r²SCAN's structures and spins, at each charge within 0.5 eV of the lowest in r²SCAN. HSE06's and rev-vdW-DF2's formation energies haven't been checked against measurements.", "r²SCAN": {"program": "VASP, shifted towards our DFT code", "charge": -1, "energy_eV": 1.65}, "HSE06": {"program": "our DFT code", "charge": -1, "energy_eV": 1.89, "by_charge_with_fermi_level_at_valence_band_top_eV": {"+1": 1.66, "0": 1.96, "−1": 2.57}}, "rev-vdW-DF2": {"program": "VASP, shifted towards our DFT code", "charge": -1, "energy_eV": 1.37}, "agreement": {"on_the_sign": "they agree", "spread_eV": 0.52, "spread_as_percent_of_the_mean_size": 32}}, "explaining_quantities": {"about": "These are for the first supercell, and the charges that came out stable, except those whose energy is only an estimate. Each functional relaxes from the last one's structure, and stops once it's predicted to gain under 8 meV more (16 in r²SCAN, after its first step), so distances may be a few hundredths of an Å off its own minimum, or still the last one's. One k-point can split bonds that should be equal, by as much as 6% for a soft centre in a narrow gap, and so a splitting of that size doesn't show a real distortion. A guest's move off its site may be false too. Orbitals are Kohn–Sham ones at the supercell's one k-point, which misses the band edges, and count from that functional's own valence-band top with no correction for the cell's charge, so they aren't transition levels. The nearest atoms needn't all be bonded.", "host_band_edges_on_r²SCAN's_structure_with_the_mean_potentials_aligned": {"r²SCAN": {"valence_band_top_eV": 0.0, "conduction_band_bottom_eV": 0.93}, "HSE06": {"valence_band_top_eV": -0.17, "conduction_band_bottom_eV": 1.19}}, "host_static_permittivity_in_r²SCAN_principal_values": [13.6, 13.6, 13.6], "r²SCAN": {"moments_and_shares": "within VASP's atomic spheres", "nearest_atoms_of_the_replaced_atom_Å": {"As": [2.45, 2.45, 2.45, 2.45]}, "by_charge": {"+1": {"nearest_atoms_Å": {"As": [2.95, 2.98, 3.09, 3.09, 3.45, 3.46], "Ga": [3.45, 3.45, 3.49, 3.5]}, "guest_off_its_site_Å": 1.21, "largest_move_of_a_host_atom_Å": 1.06, "the_cell's_moment_μB": 0, "highest_filled_orbital": {"eV": -0.23, "percent_on_the_guest": 0}, "lowest_empty_orbital": {"eV": 1.17, "percent_on_the_guest": 6}}, "0": {"nearest_atoms_Å": {"As": [2.93, 2.94, 3.05, 3.06, 3.64, 3.66], "Ga": [3.49, 3.5, 3.51, 3.53]}, "guest_off_its_site_Å": 1.11, "largest_move_of_a_host_atom_Å": 0.98, "the_cell's_moment_μB": 1, "moment_on_the_guest_μB": 0.03, "highest_filled_orbital": {"eV": 0.54, "percent_on_the_guest": 6}, "lowest_empty_orbital": {"eV": 1.02, "percent_on_the_guest": 6}}, "-1": {"nearest_atoms_Å": {"As": [2.89, 2.97, 2.97, 3.04], "Ga": [3.32, 3.46]}, "largest_move_of_a_host_atom_Å": 1.41, "the_cell's_moment_μB": 0, "highest_filled_orbital": {"eV": 0.42, "percent_on_the_guest": 6}, "lowest_empty_orbital": {"eV": 1.83, "percent_on_the_guest": 1}}}}, "HSE06": {"moments_and_shares": "Hirshfeld's and Voronoi's, in our DFT code", "nearest_atoms_of_the_replaced_atom_Å": {"As": [2.45, 2.45, 2.45, 2.45]}, "by_charge": {"+1": {"nearest_atoms_Å": {"As": [2.96, 2.99, 3.11, 3.12, 3.4, 3.4], "Ga": [3.42, 3.43, 3.47, 3.47]}, "guest_off_its_site_Å": 1.26, "largest_move_of_a_host_atom_Å": 1.08, "the_cell's_moment_μB": 0, "highest_filled_orbital": {"eV": -0.29, "percent_on_the_guest": 0}, "lowest_empty_orbital": {"eV": 1.6, "percent_on_the_guest": 6}}, "0": {"nearest_atoms_Å": {"As": [2.93, 2.93, 3.07, 3.08, 3.58, 3.6], "Ga": [3.46, 3.48, 3.49, 3.51]}, "guest_off_its_site_Å": 1.16, "largest_move_of_a_host_atom_Å": 0.98, "the_cell's_moment_μB": 1, "moment_on_the_guest_μB": 0.07, "highest_filled_orbital": {"eV": 0.53, "percent_on_the_guest": 6}, "lowest_empty_orbital": {"eV": 1.35, "percent_on_the_guest": 6}}, "-1": {"nearest_atoms_Å": {"As": [2.91, 2.94, 2.98, 3.06], "Ga": [3.28, 3.42, 3.61]}, "largest_move_of_a_host_atom_Å": 1.42, "the_cell's_moment_μB": 0, "highest_filled_orbital": {"eV": 0.37, "percent_on_the_guest": 6}, "lowest_empty_orbital": {"eV": 2.25, "percent_on_the_guest": 2}}}}, "DD-RSH-CAM": {"moments_and_shares": "Hirshfeld's and Voronoi's, in our DFT code", "nearest_atoms_of_the_replaced_atom_Å": {"As": [2.45, 2.45, 2.45, 2.45]}, "by_charge": {"+1": {"nearest_atoms_Å": {"As": [2.96, 2.98, 3.08, 3.09, 3.37, 3.37], "Ga": [3.42, 3.43, 3.46, 3.47]}, "guest_off_its_site_Å": 1.28, "largest_move_of_a_host_atom_Å": 1.08, "the_cell's_moment_μB": 0, "highest_filled_orbital": {"eV": -0.27, "percent_on_the_guest": 0}, "lowest_empty_orbital": {"eV": 1.67, "percent_on_the_guest": 6}}, "0": {"nearest_atoms_Å": {"As": [2.93, 2.93, 3.05, 3.06, 3.55, 3.57], "Ga": [3.45, 3.47, 3.48, 3.5]}, "guest_off_its_site_Å": 1.18, "largest_move_of_a_host_atom_Å": 0.99, "the_cell's_moment_μB": 1, "moment_on_the_guest_μB": 0.07, "highest_filled_orbital": {"eV": 0.57, "percent_on_the_guest": 6}, "lowest_empty_orbital": {"eV": 1.43, "percent_on_the_guest": 7}}, "-1": {"nearest_atoms_Å": {"As": [2.88, 2.97, 2.98, 3.04], "Ga": [3.27, 3.42]}, "guest_off_its_site_Å": 1.1, "largest_move_of_a_host_atom_Å": 1.46, "the_cell's_moment_μB": 0, "highest_filled_orbital": {"eV": 0.41, "percent_on_the_guest": 6}, "lowest_empty_orbital": {"eV": 2.31, "percent_on_the_guest": 3}}}}}, "structure": {"host": {"relaxed_in": "r²SCAN", "relaxed_by": "our DFT code", "cell": {"a": 5.668}, "sites": [["Ga", "4a", 0, 0, 0], ["As", "4c", 0.25, 0.25, 0.25]], "starting_structure": "a measured one from the Crystallography Open Database"}, "defect_in_r²SCAN": {"supercell_vectors_Å": [[-8.502, 0.0, 8.502], [0.0, 8.502, 8.502], [-8.502, 8.502, 0.0]], "the_16_nearest_atoms_from_the_guest_by_charge_Å": {"+1": [["As", 2.06, -0.42, -2.06], ["As", -2.07, -0.51, 2.07], ["As", -1.23, 2.51, -1.34], ["As", 1.33, 2.51, 1.22], ["Ga", -0.02, -1.68, 3.01], ["As", -1.32, -2.86, -1.42], ["Ga", -3.03, -1.67, 0.02], ["As", 1.41, -2.87, 1.31], ["Ga", 3.08, -1.64, -0.14], ["Ga", 0.14, -1.63, -3.09], ["Ga", 2.83, 1.31, 2.71], ["Ga", -2.72, 1.31, -2.84], ["Ga", -2.86, 1.61, 2.84], ["Ga", 0.05, -4.4, -0.06], ["As", 1.46, -0.15, 4.2], ["As", -4.21, -0.15, -1.47]], "0": [["As", -2.02, -0.72, 1.99], ["As", 1.99, -0.76, -2.03], ["As", 1.27, 2.45, 1.3], ["As", -1.34, 2.43, -1.3], ["Ga", 2.97, -1.82, -0.03], ["Ga", -0.07, -1.8, 3.0], ["Ga", -0.01, -1.81, -3.01], ["Ga", -3.04, -1.79, 0.03], ["As", 1.36, -3.07, 1.4], ["As", -1.43, -3.06, -1.39], ["Ga", 2.74, 1.2, 2.78], ["Ga", -2.82, 1.2, -2.78], ["Ga", 2.85, 1.29, -2.87], ["Ga", -2.93, 1.29, 2.9], ["As", 4.21, -0.28, 1.41], ["As", 1.37, -0.27, 4.25]], "-1": [["As", -2.13, -0.63, 1.84], ["As", 1.73, -1.35, -2.0], ["As", 0.89, 2.34, 1.6], ["As", -1.78, 2.21, -1.11], ["Ga", 2.52, -2.15, 0.2], ["Ga", -0.49, -2.09, -2.71], ["Ga", 2.38, 0.91, -2.62], ["Ga", -0.58, -1.96, 3.12], ["As", 0.9, -3.34, 1.65], ["Ga", -3.39, -1.95, 0.29], ["Ga", 2.31, 0.97, 3.03], ["As", -1.92, -3.34, -1.14], ["As", 3.73, -0.54, 1.62], ["Ga", -3.27, 0.94, -2.55], ["Ga", 2.31, 3.74, 0.28], ["As", -1.9, -0.54, -4.0]]}}}, "notes": {"on all the methods": ["Charges from +1 to −1 were calculated, in a supercell of 54 atoms whose images lie 12.0 Å apart. There, at one mean-value k-point, away from Γ, VASP relaxed 50 defect structures with PBEsol, and then, with r²SCAN, the best at each charge that the defect held. A relaxation stops, often at its first step in the second functional, once it is predicted to gain under 4 meV more in the first or 8 meV in the second (16 after its first step), and that gain is counted. One that runs out of steps may have up to 50 meV left. The size correction (after Kumagai and Oba) uses a static permittivity of 13.6. Of the structures in PBEsol, 36 began from random distortions, at charges of +1, 0 and −1. Where PBEsol left other forms near the best there, the lowest few were relaxed in r²SCAN too. Last, four in PBEsol began from the best structure of a nearby charge. That stage found no clearly lower state that is counted. Since the first supercell's size can decide between close structures, one more of them, at a charge of +1, was relaxed in r²SCAN in a larger one too. No clearly lower state came of that.", "This Ba has no valence electron left to give once the defect's charge is −1, so at +1 the further holes are on the host's atoms.", "At a charge of +1 the larger supercell changed the energy by far more than is usual, so the two cells may have relaxed to different structures, and the energies and levels there are less sure.", "Only the nearest neighbours are listed, so longer bonds may be left out.", "Every value leaves out spin–orbit coupling, which in r²SCAN narrows the host's gap by 0.11 eV (11%).", "The host was relaxed with its symmetry kept. On a coarser k-mesh that both codes took, VASP's gap with the supercell's PAW files differs from our DFT code's in HSE06 by −0.016 eV (−1.2%), and in DD-RSH-CAM by −0.075 eV (−4.7%). The conduction-band bottom is set by our DFT code's gap, so depths below it from VASP's cells would change by as much against VASP's own.", "DD-RSH-CAM's share of exact exchange comes from the electronic permittivity in r²SCAN, and wasn't made self-consistent. Fitted to the screening in the random-phase approximation on r²SCAN's bands, its inverse range is 1.20 Å⁻¹.", "The search can still miss a lower structure. In 91 settled defects of a random sample, twelve further random starting structures at each charge that they held lowered the least energy at some Fermi level by over 0.1 eV in 11, in r²SCAN's first supercell. The median of those falls was 0.4 eV (17% of the gap), and the largest 1.9 eV. Counting unstable charges too, 27 of 424 states fell by over 0.1 eV. This record's values include no such further random structures.", "To scale any error here, 0.1 eV is 7.4% of this crystal's gap in HSE06. The tests and other runs of ours that the methods' notes cite mostly used earlier builds of the programs."], "on r²SCAN": ["Aligned by the mean electrostatic potential, HSE06's valence-band top lies 0.17 eV below r²SCAN's, and its conduction-band bottom 0.25 eV above r²SCAN's, whose gap is 0.93 eV with the supercell's settings. Unless it is said below, a deep level stays put while those edges move, so its depth changes by that edge's shift.", "With r²SCAN, VASP also relaxed the states that are stable or nearly so in a larger supercell, of 128 atoms whose images lie 16.0 Å apart, and corrected them likewise. That changed their energies by +1.00 eV at +1, +0.37 eV at 0 and 0.00 eV at −1. In that cell they and the perfect crystal were last relaxed with four k-points in place of one, which by itself changed their energies by up to 0.36 eV. The results include those changes, while the structures and the relaxation that follows a capture are the first cell's. Any other charge takes the change of the nearest one that was repeated. Counting from the valence-band top, the first cell alone gave (+1/0) at 0.86 eV; (0/−1) at 1.01 eV. A still larger cell might move (+1/0), (0/−1) and the formation energy by up to as much again, either way.", "At a charge of −1, it has 4 As at 2.89 to 3.04 Å and 2 Ga at 3.32 to 3.46 Å, where Ga had 4 As at 2.45 Å, and lies 1.0 Å off the site, and one As atom has moved 1.4 Å away from the defect's site. At a charge of 0, with one unpaired electron and 52% of the atoms' spin on two As, it has 4 As at 2.93 to 3.06 Å and 4 Ga at 3.49 to 3.53 Å, where Ga had 4 As at 2.45 Å, and lies 1.1 Å off the site, and 2 As atoms have moved 0.9 to 1.0 Å away from the defect's site. At a charge of +1, it has 6 As at 2.95 to 3.46 Å and 4 Ga at 3.45 to 3.50 Å, where Ga had 4 As at 2.45 Å, and lies 1.2 Å off the site, and 2 As atoms have moved 0.9 to 1.1 Å away from the defect's site.", "At a charge of 0 the defect can capture an electron from the conduction-band bottom, which frees 0.71 eV. The atoms then move, by 9.7 amu^½ Å in mass-weighted distance, and give 0.35 eV to phonons, so the emission peaks at 0.37 eV. Of that relaxation, 0.03 eV is the correction for the cell's size, mostly for the ions' polarisation beyond it. The motion and its forces are only those within the cell. By the forces that set off that motion, the phonons' mean energy is 19 meV. That makes the band 0.19 eV wide at half its height in the cold, and 0.32 eV at 300 K. The two states' parabolas cross 0.10 eV up, which is the classical barrier to capture without light. Any error in HSE06's gap passes into these energies. Stiff modes rule the phonons' mean energy, and far softer ones the atoms' motion, so that Huang–Rhys factor can't be trusted. In our tests of an earlier version of this method in GaN, emission peaks were 0.15 to 0.9 eV too low, or 4 to 26% of its gap.", "These further numbers aren't settled. At a charge of 0 the search for a trapped electron found one that is bound by 0.39 eV, but only 20% of it lies on its leading atom. The distortion that traps the electron costs 0.31 eV, so that its light would peak at 0.66 eV.", "The supercell's shape and volume were held, and the strain around this Ba reaches its images, so the formation energies may be too high or too low.", "The chemical potentials rest on energies at 0 K in r²SCAN, by our DFT code, of the elements, the host and any competing phases, each relaxed within its symmetry and searched for lower magnetic states in small cells. Those phases were picked from lists of known and predicted crystals by earlier calculations and learned potentials' estimates, so one may have been missed. Unmeasured cells that seem to be only the host with a little of the guest weren't counted.", "The potentials depend on a compound of which our lists have no measured structure. If it isn't really so stable, the defect would usually cost less."], "on HSE06": ["Our DFT code then relaxed the perfect cell and three of the defect's structures in HSE06, on the same lattice. The perfect cell's atoms hardly moved. The valence-band top is the perfect cell's highest level, moved by HSE06's step from its k-point to the true top, and the gap of 1.4 eV is HSE06's by our DFT code.", "At each structure's end our DFT code searched for a lower electronic state, with the net spin free. The atoms were held in that search, so it can miss a state that is lower only once they have moved. For the states that count it found none more than 0.03 eV lower.", "With r²SCAN, VASP also relaxed the states that are stable or nearly so in a larger supercell, of 128 atoms whose images lie 16.0 Å apart, and corrected them likewise. That changed their energies by +1.00 eV at +1, +0.37 eV at 0 and 0.00 eV at −1. In that cell they and the perfect crystal were last relaxed with four k-points in place of one, which by itself changed their energies by up to 0.36 eV. HSE06 wasn't run in that cell, and its energies at those charges are given the same changes. A still larger cell might move a level by up to as much again, either way. Any other charge takes the change of the nearest one that was repeated.", "As the Fermi level rises through the gap, the defect's charge goes from +1 to 0, then −1. (+1/0) lies 0.30 eV above the valence-band top and 1.06 eV below the conduction-band bottom. (0/−1) lies 0.61 eV above the valence-band top and 0.75 eV below the conduction-band bottom.", "Counting from the valence-band top, the study from r²SCAN's energies, in the same gap, has (+1/0) at 0.24 eV; (0/−1) at 0.64 eV.", "At a charge of −1, it has 4 As at 2.91 to 3.06 Å and 2 Ga at 3.28 to 3.42 Å, where Ga had 4 As at 2.45 Å, and lies 1.1 Å off the site, and one As atom has moved 1.4 Å away from the defect's site. At a charge of 0, with one unpaired electron and 47% of the atoms' spin on two As, it has 4 As at 2.93 to 3.08 Å and 4 Ga at 3.46 to 3.51 Å, where Ga had 4 As at 2.45 Å, and lies 1.2 Å off the site, and 2 As atoms have moved 0.9 to 1.0 Å away from the defect's site. At a charge of +1, it has 6 As at 2.96 to 3.40 Å and 4 Ga at 3.42 to 3.47 Å, where Ga had 4 As at 2.45 Å, and lies 1.3 Å off the site, and 2 As atoms have moved 0.9 to 1.1 Å away from the defect's site, and two As have formed a bond of 2.86 Å.", "The defect's own relaxation in HSE06 gained 0.01 eV at +1, 0.01 eV at 0 and 0.01 eV at −1.", "At a charge of 0 the defect can capture an electron from the conduction-band bottom, which frees 0.75 eV. The atoms then move, by 10.2 amu^½ Å in mass-weighted distance, and give 0.38 eV to phonons, so the emission peaks at 0.36 eV. Of that relaxation, 0.03 eV is the correction for the cell's size, mostly for the ions' polarisation beyond it. The motion and its forces are only those within the cell. By the forces that set off that motion, the phonons' mean energy is 19 meV. That makes the band 0.20 eV wide at half its height in the cold, and 0.34 eV at 300 K. The two states' parabolas cross 0.09 eV up, which is the classical barrier to capture without light. Any error in HSE06's gap passes into these energies. Stiff modes rule the phonons' mean energy, and far softer ones the atoms' motion, so that Huang–Rhys factor can't be trusted. This hybrid's light, as it's calculated here, wasn't checked against measurement."], "on DD-RSH-CAM": ["Our DFT code then relaxed the perfect cell and three of the defect's structures in DD-RSH-CAM, on the same lattice. The perfect cell's atoms hardly moved. The valence-band top is the perfect cell's highest level, moved by DD-RSH-CAM's step from its k-point to the true top, and the gap of 1.6 eV is DD-RSH-CAM's by our DFT code. DD-RSH-CAM's share of exact exchange falls from 100% at short range to 9% at long range, which is the inverse of the crystal's electronic permittivity, and is half way between at 0.4 Å.", "At each structure's end our DFT code searched for a lower electronic state, with the net spin free. The atoms were held in that search, so it can miss a state that is lower only once they have moved. For the states that count it found none more than 0.03 eV lower.", "With r²SCAN, VASP also relaxed the states that are stable or nearly so in a larger supercell, of 128 atoms whose images lie 16.0 Å apart, and corrected them likewise. That changed their energies by +1.00 eV at +1, +0.37 eV at 0 and 0.00 eV at −1. In that cell they and the perfect crystal were last relaxed with four k-points in place of one, which by itself changed their energies by up to 0.36 eV. DD-RSH-CAM wasn't run in that cell, and its energies at those charges are given the same changes. A still larger cell might move a level by up to as much again, either way. Any other charge takes the change of the nearest one that was repeated.", "As the Fermi level rises through the gap, the defect's charge goes from +1 to 0, then −1. (+1/0) lies 0.37 eV above the valence-band top and 1.21 eV below the conduction-band bottom. (0/−1) lies 0.69 eV above the valence-band top and 0.89 eV below the conduction-band bottom.", "Counting from the valence-band top, the study from r²SCAN's energies, in HSE06's gap of 1.4 eV, has (+1/0) at 0.24 eV; (0/−1) at 0.64 eV. That puts (+1/0) 1.12 eV and (0/−1) 0.71 eV below HSE06's conduction-band bottom.", "At a charge of −1, it has 4 As at 2.88 to 3.04 Å and 2 Ga at 3.27 to 3.42 Å, where Ga had 4 As at 2.45 Å, and lies 1.1 Å off the site, and one As atom has moved 1.5 Å away from the defect's site. At a charge of 0, with one unpaired electron and 47% of the atoms' spin on two As, it has 5 As at 2.93 to 3.55 Å and 4 Ga at 3.45 to 3.50 Å, where Ga had 4 As at 2.45 Å, and lies 1.2 Å off the site, and 2 As atoms have moved 0.9 to 1.0 Å away from the defect's site. At a charge of +1, it has 6 As at 2.96 to 3.37 Å and 4 Ga at 3.42 to 3.47 Å, where Ga had 4 As at 2.45 Å, and lies 1.3 Å off the site, and 2 As atoms have moved 0.9 to 1.1 Å away from the defect's site, and two As have formed a bond of 2.85 Å.", "The defect's own relaxation in DD-RSH-CAM gained 0.03 eV at +1, 0.03 eV at 0 and 0.02 eV at −1.", "At a charge of 0 the defect can capture an electron from the conduction-band bottom, which frees 0.89 eV. The atoms then move, by 10.3 amu^½ Å in mass-weighted distance, and give 0.36 eV to phonons, so the emission peaks at 0.52 eV. Of that relaxation, 0.03 eV is the correction for the cell's size, mostly for the ions' polarisation beyond it. The motion and its forces are only those within the cell. By the forces that set off that motion, the phonons' mean energy is 19 meV. That makes the band 0.19 eV wide at half its height in the cold, and 0.33 eV at 300 K. The two states' parabolas cross 0.19 eV up, which is the classical barrier to capture without light. Any error in DD-RSH-CAM's gap passes into these energies. Stiff modes rule the phonons' mean energy, and far softer ones the atoms' motion, so that Huang–Rhys factor can't be trusted. This hybrid's light, as it's calculated here, wasn't checked against measurement."]}, "run_times": ["HSE06 single point, with a search for lower states, in our DFT code (54 atoms): 153 s on 8 vCPUs (AMD EPYC).", "HSE06 relaxation, with a search for lower states, in our DFT code (54 atoms): 97 s on 8 vCPUs (AMD EPYC).", "HSE06 band edges of the host in our DFT code (2 atoms): 4 s on 16 vCPUs (AMD EPYC).", "HSE06 relaxation, with a search for lower states, in our DFT code, 3 runs (54 atoms): 11 to 17 s each on one H200.", "DD-RSH-CAM single point, with a search for lower states, in our DFT code (54 atoms): 197 s on 8 vCPUs (AMD EPYC).", "DD-RSH-CAM relaxation, with a search for lower states, in our DFT code (54 atoms): 93 s on 8 vCPUs (AMD EPYC).", "DD-RSH-CAM band edges of the host in our DFT code (2 atoms): 6 s on 16 vCPUs (AMD EPYC).", "DD-RSH-CAM relaxation, with a search for lower states, in our DFT code, 3 runs (54 atoms): 17 to 21 s each on one H200.", "HSE06 single point, with a search for lower states, in our DFT code (54 atoms): 9 s on one H200.", "DD-RSH-CAM single point, with a search for lower states, in our DFT code (54 atoms): 15 s on one H200.", "HSE06 single point of a reference in our DFT code, 2 runs (1 to 4 atoms): 9 to 23 s each on 8 vCPUs (AMD EPYC).", "r²SCAN single point, with a search for lower states, in our DFT code, 4 runs (54 atoms): 32 to 60 s each on 8 vCPUs (AMD EPYC).", "r²SCAN single point of a reference in our DFT code, 2 runs (1 to 4 atoms): 4 to 6 s each on 8 vCPUs (AMD EPYC, Intel Xeon).", "G₀W₀ of the host in our DFT code (2 atoms): 6 s on 16 vCPUs (AMD EPYC).", "G₀W₀ of a doped supercell in our DFT code, 2 runs (54 atoms): 140 to 141 s each on 16 vCPUs (Intel Xeon)."]}